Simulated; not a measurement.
{"formula": "Ca5Mg", "space_group": "Cmmm", "property": "relaxed structure and formation energy", "method": {"name": "r²SCAN", "program": "dft", "known_error": "On alloys and other crystals with few anions or none in our tests, it missed measured formation enthalpies by 0.05 eV per atom and volumes by 1.5% on average. Its competing phases and elements may have used any of our builds. Put on one zero, their energies agreed within 0.13 meV per atom in nine of ten, but about one magnetic run in fifty ended in another state."}, "notes": ["The hull is built from a list of measured and predicted phases of these elements, in the same method. Most of those were relaxed by a learned potential and then loosely by DFT, which in a few left the potential's cell as it was.", "The states at the Fermi level are averaged over about 0.1 eV.", "A label such as Ca1 counts that element's sites, in the structure's order.", "The formation energy is relative to fcc Ca and hcp Mg."], "caution": "Some of these results are doubtful; see the notes after them.", "structure": {"cell": {"a": 5.343, "b": 15.989, "c": 5.455}, "sites": [["Ca", "2a", 0, 0, 0], ["Ca", "4i", 0, 0.3378, 0], ["Ca", "4j", 0, 0.1581, 0.5], ["Mg", "2c", 0.5, 0, 0.5]], "relaxed_in": "r²SCAN", "before_relaxation": {"source": "a calculated one from the Alexandria database", "space_group": "Cmmm", "cell": {"a": 4.386, "b": 17.675, "c": 5.904}, "sites": [["Ca", "2a", 0, 0, 0], ["Ca", "4i", 0, 0.3332, 0], ["Ca", "4j", 0, 0.156, 0.5], ["Mg", "2c", 0.5, 0, 0.5]]}}, "values": {"formation_energy_eV_per_atom": 0.002, "energy_above_hull_meV_per_atom": 35, "cohesive_energy_eV_per_atom": 2.02, "band_gap_eV": 0.0, "states_at_fermi_level_per_eV_per_atom": 1.07, "unenhanced_sommerfeld_coefficient_mJ_per_K2_per_mol_of_atoms": 2.52, "density_g_per_cm3": 1.6, "volume_Å3_per_atom": 38.83, "magnetic_order": "none", "dimensions_of_bonding": 3, "is_polar": false, "nearest_neighbours_Å": {"Ca–Mg": 3.68, "Ca–Ca": 3.72}, "neighbours": {"Ca1": "8 Ca at 3.72 Å and 4 Mg at 3.82 Å [cuboctahedron]", "Ca2": "10 Ca at 3.72 to 3.96 Å and 2 Mg at 3.76 Å [cuboctahedron]", "Ca3": "2 Mg at 3.68 Å and 10 Ca at 3.72 to 3.97 Å [cuboctahedron]", "Mg": "12 Ca (4 at 3.68, 4 at 3.76 and 4 at 3.82 Å) [cuboctahedron]"}, "lowest_mixture_of_other_formulas": [{"formula": "Ca", "share_of_atoms": 0.75}, {"formula": "CaMg2", "space_group": "P6_3/mmc", "share_of_atoms": 0.25, "formation_energy_eV_per_atom": -0.131, "structure_is_from": "the Materials Project"}], "energy_above_that_mixture_meV_per_atom": 35}, "notes_on_the_results": {"notes": ["DFT reaches this structure both by itself and after a learned potential has taken the relaxation's first steps. No distortion of lower symmetry was looked for, except any that an order of spins or orbitals brings, so the crystal may be unstable against one.", "The crystal's relaxation moved far from the starting structure.", "Another structure of this formula, one from the Materials Project in space group C2/m, lies 5 meV per atom below the crystal, which counts as a tie, and has nearly the same volume.", "No lower state came from starting with parallel or opposed spins."]}, "run_times": {"relaxation_and_ground_state": ["The learned potential PET-MAD, first guess at the structure, which DFT may not use (6 atoms): 10 s on 4 vCPUs (AMD EPYC).", "r²SCAN single point, 11 runs: from 10 s (6 atoms, 160 k-points, light settings) to 48 s (12 atoms, 80 k-points, spin-polarised, light settings) on 4 vCPUs (Intel Xeon), summing to 5.3 min.", "r²SCAN relaxation, 3 runs (6 atoms): from 6 s (200 k-points, 8 steps) to 15 s (400 k-points, 6 steps) on 16 vCPUs, summing to 28 s.", "r²SCAN relaxation, 3 runs (6 atoms): from 12 s (75 k-points, 4 steps) to 91 s (72 k-points, spin-polarised, 13 steps) on 4 vCPUs (Intel Xeon), summing to 3.1 min.", "r²SCAN single point with band energies (6 atoms, 200 k-points, bands at 168 k-points): 8 s on 16 vCPUs (Intel Xeon).", "Together these used 44 vCPU-minutes."]}}